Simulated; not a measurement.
{"formula": "BaCaZnP2", "space_group": "Cmc2_1", "property": "phonon spectrum", "method": {"name": "harmonic phonons by finite displacements in r²SCAN+rVV10", "program": "The DFT code for the forces and phonopy 4.13 for the interpolation, with our own scripts for the force constants and sums", "known_error": "In our tests of r²SCAN on insulators without moments, the highest optical frequency at Γ, without any longitudinal shift, was typically 1.3% from the measured one (91 crystals) and the entropy at 298 K 1.2% (62), with nine in ten within about 6 and 4%, but one soft polar mode was 30% too low."}, "notes": ["The force constants are from frozen waves at 6 distinct wavevectors, on a superlattice that is at least 8 Å across.", "The LO–TO splitting is from Born charges and ε∞ found by perturbation theory with r²SCAN.", "The optical frequencies at Γ are without the shift of the longitudinal modes.", "On a superlattice under 10 Å across the displacements may be off by 5% or more, since it has few of the long waves on which they rest.", "The sums over the modes are given whether or not the crystal survives to each temperature, and leave out anharmonicity and thermal expansion.", "An instability between the calculated wavevectors could be missed, as could a weak one to a uniform strain.", "The Debye temperature is that of a Debye spectrum with the same mean frequency, and can lie far from the usual one, which rests on the sound waves.", "The dispersion's lines are in the reciprocal axes of the conventional cell, and run from Γ up to the wave that doubles the primitive cell. A point with * is interpolated, which is least sure for the lowest branches, and can make a real mode imaginary. At ζ = 0 the longitudinal modes have their shift for that direction. On a superlattice under 10 Å across, a low mode with * can be off by half or more, as one was in our test of HfVGe.", "Wavevectors q are in the reciprocal axes of the conventional cell. After ≡ comes the shortest equivalent one."], "caution": "The crystal's structure or ground state is in some doubt; see the notes after the results.", "values": {"has_imaginary_modes": false, "highest_frequency_cm-1": 341, "optical_frequencies_at_gamma_cm-1": [64, 65, 70, 84, 97, 102, 106, 113, 121, 130, 137, 151, 159, 181, 182, 199, 209, 209, 213, 221, 227, 265, 274, 287, 291, 310, 314], "highest_longitudinal_frequency_at_gamma_cm-1": 341, "frequencies_at_zone_boundary_cm-1": {"q = (0, 0, 1/2)": [42, 42, 51, 51, 69, 69, 89, 89, 93, 93, 114, 114, 143, 143, 146, 146, 183, 183, 208, 208, 209, 209, 236, 236, 274, 274, 289, 289, 330, 330], "q = (1, 0, 0) ≡ (0, 1, 0)": [43, 46, 48, 54, 60, 72, 75, 88, 105, 108, 113, 119, 137, 140, 149, 152, 181, 182, 200, 205, 205, 212, 240, 256, 269, 286, 288, 290, 312, 323], "q = (1, 0, 1/2) ≡ (0, 1, 1/2)": [45, 45, 51, 51, 72, 72, 89, 89, 92, 92, 119, 119, 142, 142, 146, 146, 188, 188, 204, 204, 209, 209, 226, 226, 278, 278, 289, 289, 328, 328], "q = (1/2, 1/2, 0)": [56, 69, 78, 78, 87, 95, 112, 112, 124, 128, 133, 136, 138, 140, 173, 178, 180, 181, 188, 189, 213, 214, 247, 255, 272, 274, 290, 299, 323, 327], "q = (1/2, 1/2, 1/2)": [62, 62, 79, 79, 86, 86, 111, 111, 128, 128, 131, 131, 142, 142, 172, 172, 182, 182, 190, 190, 218, 218, 251, 251, 274, 274, 294, 294, 323, 323]}, "dispersion_cm-1": {"(ζ, 0, 0)": {"ζ = 0": [0, 0, 0, 64, 65, 70, 86, 97, 102, 106, 113, 121, 130, 137, 152, 159, 181, 183, 199, 209, 213, 221, 227, 233, 265, 274, 291, 310, 314, 341], "ζ = 1/2*": [57, 69, 77, 80, 86, 96, 111, 112, 124, 127, 133, 137, 138, 140, 173, 176, 180, 185, 187, 187, 211, 216, 247, 255, 271, 274, 290, 299, 323, 327], "ζ = 1": [43, 46, 48, 54, 60, 72, 75, 88, 105, 108, 113, 119, 137, 140, 149, 152, 181, 182, 200, 205, 205, 212, 240, 256, 269, 286, 288, 290, 312, 323]}, "(0, ζ, 0)": {"ζ = 0": [0, 0, 0, 64, 65, 71, 84, 97, 102, 106, 116, 121, 134, 137, 151, 160, 181, 187, 199, 209, 209, 214, 221, 261, 265, 287, 291, 292, 310, 323], "ζ = 1/2*": [24, 27, 39, 61, 63, 67, 79, 98, 104, 106, 113, 122, 133, 137, 152, 156, 180, 185, 201, 206, 206, 211, 232, 259, 267, 287, 289, 291, 311, 323], "ζ = 1": [43, 46, 48, 54, 60, 72, 75, 88, 105, 108, 113, 119, 137, 140, 149, 152, 181, 182, 200, 205, 205, 212, 240, 256, 269, 286, 288, 290, 312, 323]}, "(0, 0, ζ)": {"ζ = 0": [0, 0, 0, 64, 65, 70, 84, 97, 102, 111, 113, 121, 130, 137, 151, 159, 183, 184, 200, 209, 209, 213, 227, 246, 274, 274, 287, 291, 314, 339], "ζ = 1/4*": [25, 29, 43, 58, 62, 67, 85, 92, 97, 109, 111, 123, 130, 141, 150, 154, 181, 184, 203, 209, 209, 213, 229, 243, 274, 274, 288, 290, 320, 337], "ζ = 1/2": [42, 42, 51, 51, 69, 69, 89, 89, 93, 93, 114, 114, 143, 143, 146, 146, 183, 183, 208, 208, 209, 209, 236, 236, 274, 274, 289, 289, 330, 330]}}, "density_of_states": {"bin_width_cm-1": 20, "percent_of_modes": [0, 1, 6, 9, 7, 10, 10, 6, 6, 8, 9, 4, 4, 7, 5, 4, 5, 0]}, "mean_frequency_cm-1": 171, "mean_frequency_by_element_cm-1": {"Ba": 88, "Ca": 166, "Zn": 145, "P": 228}, "debye_temperature_of_the_mean_frequency_K": 328, "widest_gap_cm-1": 0, "zero_point_energy_meV_per_atom": 31.8, "vibrational_free_energy_meV_per_atom": {"50 K": 31, "100 K": 27, "200 K": 8, "298 K": -23, "600 K": -158, "1000 K": -397}, "vibrational_entropy_J_per_K_mol_atoms": {"50 K": 3.9, "100 K": 11.8, "200 K": 24.9, "298 K": 33.9, "600 K": 50.8, "1000 K": 63.4}, "isochoric_heat_capacity_J_per_K_mol_atoms": {"50 K": 7.5, "100 K": 15.5, "200 K": 21.6, "298 K": 23.3, "600 K": 24.5, "1000 K": 24.8}, "isochoric_specific_heat_at_298_K_J_per_g_K": 0.383, "mean_on_site_force_constant_N_per_m": {"Ba": 73, "Ca": 71, "Zn": 102, "P": 105}, "rms_displacement_along_one_axis_at_298_K_Å": {"Ba": 0.105, "Ca": 0.107, "Zn": 0.106, "P": 0.1}, "rms_displacement_along_one_axis_at_0_K_Å": {"Ba": 0.04, "Ca": 0.054, "Zn": 0.048, "P": 0.054}, "rms_displacement_by_axis_at_298_K_Å": {"Ba": {"a": 0.099, "b": 0.114, "c": 0.1}, "Ca": {"a": 0.097, "b": 0.105, "c": 0.119}, "Zn": {"a": 0.091, "b": 0.119, "c": 0.107}, "P": {"a": 0.087, "b": 0.11, "c": 0.102}}}, "structure": {"cell": {"a": 4.092, "b": 16.734, "c": 7.714}, "sites": [["Ba", "4a", 0, 0.0346, 0], ["Ca", "4a", 0, 0.2097, 0.3336], ["Zn", "4a", 0, 0.3695, 0.094], ["P", "4a", 0, 0.174, 0.717], ["P", "4a", 0, 0.4152, 0.8068]], "relaxed_in": "r²SCAN+rVV10", "starting_structure": "a calculated one from the Open Quantum Materials Database"}, "ground_state": {"method": "r²SCAN+rVV10", "program": "dft", "energy_above_hull_meV_per_atom": 91, "magnetic_order": "none"}, "notes_on_the_results": {"notes": ["The zone's boundary is listed only where a wave doubles the cell. The softest mode there has 55% of its kinetic energy on Ba, 19% on Zn, 16% on P and 10% on Ca, and moves the atoms mostly along b. Ba moves furthest.", "The spectrum has no gap wider than 6 cm⁻¹.", "The remaining notes are on the crystal's structure and ground state.", "The crystal lies 91 meV per atom above another structure of this formula, one from OQMD in space group Cmc2_1 too but with its atoms arranged differently.", "In r²SCAN+rVV10, a gap as narrow as this crystal's is often half the real one, or less."]}, "run_times": {"this_property": ["r²SCAN+rVV10 single point, 81 runs: from 18 s (10 atoms, 256 k-points) to 2.5 min (20 atoms, 128 k-points) on 16 vCPUs, summing to 62 min.", "r²SCAN DFPT permittivity and Born charges with their ground state (10 atoms, 80 k-points, 640-point k-mesh for the density and further k-points of its own for the field's response): 79 s on 16 vCPUs (AMD EPYC).", "phonopy, phonon spectrum and thermal properties from given force constants (10 atoms): 2 s on 4 vCPUs (Intel Xeon).", "phonopy, phonon density of states from given force constants (10 atoms): 2 s on 4 vCPUs (Intel Xeon).", "phonopy, phonon dispersion from given force constants (10 atoms): 1 s on 4 vCPUs (Intel Xeon).", "Together these used 17 vCPU-hours."]}}